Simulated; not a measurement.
{"formula": "La3PtCu3", "space_group": "Imm2", "property": "Bader charges", "method": {"name": "r²SCAN, with Bader's analysis of the density", "program": "our DFT code", "known_error": "In our tests on over 100 crystals, our DFT code's and VASP's mean charges of an element differed by 0.01 e in the median, and by about 0.3 e at most, in perchlorates, where our DFT code's match a calculation with all the electrons."}, "notes": ["Sites are numbered by element in the order of the structure's list, and are given only where an element's atoms differ by 0.05 e or more.", "A Bader charge is not an oxidation state: in a salt it's usually smaller, and in an alloy it also counts how the atoms share the space.", "Our own script averages the atoms' charges, and gives any maximum of the density on a bond between two like atoms of a non-metal or metalloid to those atoms.", "Electrons between the atoms, as in an electride, count as an atom's unless the density has a maximum there.", "The values leave out spin–orbit coupling."], "values": {"mean_charges_e": {"La": 1.33, "Pt": -1.45, "Cu": -0.84}, "charges_of_unlike_sites_e": {"La1": 1.25, "La2": 1.18, "La3": 1.55, "Cu1": -0.85, "Cu2": -1.06, "Cu3": -0.62}, "mean_basin_volumes_Å3": {"La": 24.9, "Pt": 26.1, "Cu": 22.1}}, "structure": {"cell": {"a": 3.948, "b": 4.368, "c": 19.388}, "sites": [["La", "2a", 0, 0, 0], ["La", "2a", 0, 0, 0.3583], ["La", "2b", 0, 0.5, 0.1742], ["Pt", "2b", 0, 0.5, 0.6132], ["Cu", "2a", 0, 0, 0.5354], ["Cu", "2a", 0, 0, 0.8111], ["Cu", "2b", 0, 0.5, 0.7448]], "relaxed_in": "r²SCAN", "starting_structure": "a calculated one from the Alexandria database"}, "ground_state": {"method": "r²SCAN", "program": "our DFT code", "energy_above_hull_meV_per_atom": 58, "magnetic_order": "none"}, "run_times": {"this_property": ["Our DFT code, r²SCAN single point with Bader charges (7 atoms, 560 k-points): 55 s on 4 vCPUs (AMD EPYC)."]}}